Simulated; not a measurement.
{"series": "The cleavage of anti-rutile-type Ti2N", "what_changes": "the plane", "about": "These values are gathered from the members' own records, and the series may have further members that aren't given here. A pair of members is compared in the methods that have both. The methods disagree on it if two put it in opposite orders, each by more than any stated margin, and it's otherwise too close to tell if one is within that margin. Signs are counted likewise. A percentage is null where the mean size is within the margin. Agreement between methods doesn't show that they're right.", "quantities": [{"quantity": "the lowest relaxed work of separation, in J/m²", "methods_and_checks": ["The work of separation is the energy to part the crystal at a cut, per unit area, and so is the sum of the two new faces' energies. The rigid one moves the two sides apart with no atom relaxed, and the traction is its slope with the opening. r²SCAN relaxed a member in VASP 6.6.1 (a patched build), and any other functional is a single point on its structures, strained to its own lattice but for HSE06 and r²SCAN+rVV10. The main method missed its check against published measurements, most of them taken from abstracts or at second hand: Griffith's toughness was off by 64% (1.3 MPa√m) at the median of 12 measured planes of metallic crystals, and too low in 9, as plastic flow adds to the real one, and the order was right in 60% of the pairs whose measurements differ by over 30%. The plane of lowest toughness was one that is seen to cleave most readily in 36 of 47 crystals."], "members": [{"member": "(1 0 0)", "note": "r²SCAN gave the host's atoms at the faces moments of up to 0.87 μB, though the crystal isn't a magnet. It tends to overstate metals' magnetism. From either of two starts, a single point for PBEsol's value kept under half the moments of the state that it repeats, so it may be another magnetic state's.", "r2SCAN": 5.57, "PBEsol": 5.89, "RPBE": 4.89, "r2SCAN+rVV10": 6.08}, {"member": "(1 1 0)", "note": "From either of two starts, a single point for PBEsol's value kept under half the moments of the state that it repeats, so it may be another magnetic state's. From either of two starts, a single point for RPBE's value kept under half the moments of the state that it repeats, so it may be another magnetic state's. r²SCAN gave the host's atoms at the faces moments of up to 0.69 μB, though the crystal isn't a magnet. It tends to overstate metals' magnetism.", "r2SCAN": 4.95, "PBEsol": 5.22, "RPBE": 4.27, "r2SCAN+rVV10": 5.43}, {"member": "(0 0 1)", "note": "No wider cell was searched. From either of two starts, a single point for PBEsol's value kept under half the moments of the state that it repeats, so it may be another magnetic state's. r²SCAN gave the host's atoms at the faces moments of up to 0.58 μB, though the crystal isn't a magnet. It tends to overstate metals' magnetism.", "r2SCAN": 5.76, "PBEsol": 6.07, "RPBE": 4.9, "r2SCAN+rVV10": 6.27}, {"member": "(1 0 1)", "note": "No wider cell was searched. r²SCAN gave the host's atoms at the faces moments of up to 0.95 μB, though the crystal isn't a magnet. It tends to overstate metals' magnetism.", "r2SCAN": 5.1, "PBEsol": 5.59, "RPBE": 4.44, "r2SCAN+rVV10": 5.61}], "agreement": {"margin": 0.03, "all methods": {"on_each_member's_sign": {"agree": 4, "disagree": 0}, "on_each_pair's_order": {"agree": 5, "disagree": 0, "too_close_to_tell": 1}}, "PBEsol against r2SCAN": {"on_each_member's_sign": {"agree": 4, "disagree": 0}, "on_each_pair's_order": {"agree": 6, "disagree": 0}, "mean_difference": 0.347, "mean_absolute_difference_as_percent_of_the_mean_size": 6.5, "mean_absolute_difference_in_changes_between_members_as_percent_of_their_mean_size": 23.1}, "RPBE against r2SCAN": {"on_each_member's_sign": {"agree": 4, "disagree": 0}, "on_each_pair's_order": {"agree": 5, "disagree": 0, "too_close_to_tell": 1}, "mean_difference": -0.72, "mean_absolute_difference_as_percent_of_the_mean_size": 13.5, "mean_absolute_difference_in_changes_between_members_as_percent_of_their_mean_size": 20.7}, "r2SCAN+rVV10 against r2SCAN": {"on_each_member's_sign": {"agree": 4, "disagree": 0}, "on_each_pair's_order": {"agree": 6, "disagree": 0}, "mean_difference": 0.502, "mean_absolute_difference_as_percent_of_the_mean_size": 9.4, "mean_absolute_difference_in_changes_between_members_as_percent_of_their_mean_size": 3.1}}}, {"quantity": "the rigid work of separation, in J/m²", "methods_and_checks": ["The work of separation is the energy to part the crystal at a cut, per unit area, and so is the sum of the two new faces' energies. The rigid one moves the two sides apart with no atom relaxed, and the traction is its slope with the opening. r²SCAN relaxed a member in VASP 6.6.1 (a patched build), and any other functional is a single point on its structures, strained to its own lattice but for HSE06 and r²SCAN+rVV10. The main method missed its check against published measurements, most of them taken from abstracts or at second hand: Griffith's toughness was off by 64% (1.3 MPa√m) at the median of 12 measured planes of metallic crystals, and too low in 9, as plastic flow adds to the real one, and the order was right in 60% of the pairs whose measurements differ by over 30%. The plane of lowest toughness was one that is seen to cleave most readily in 36 of 47 crystals."], "members": [{"member": "(1 0 0)", "note": "r²SCAN gave the host's atoms at the faces moments of up to 0.87 μB, though the crystal isn't a magnet. It tends to overstate metals' magnetism. From either of two starts, a single point for PBEsol's value kept under half the moments of the state that it repeats, so it may be another magnetic state's.", "r2SCAN": 6.47, "PBEsol": 7.0, "RPBE": 5.74, "r2SCAN+rVV10": 7.01}, {"member": "(1 1 0)", "note": "From either of two starts, a single point for PBEsol's value kept under half the moments of the state that it repeats, so it may be another magnetic state's. From either of two starts, a single point for RPBE's value kept under half the moments of the state that it repeats, so it may be another magnetic state's. r²SCAN gave the host's atoms at the faces moments of up to 0.69 μB, though the crystal isn't a magnet. It tends to overstate metals' magnetism.", "r2SCAN": 5.4, "PBEsol": 5.63, "RPBE": 4.61, "r2SCAN+rVV10": 5.9}, {"member": "(0 0 1)", "note": "No wider cell was searched. From either of two starts, a single point for PBEsol's value kept under half the moments of the state that it repeats, so it may be another magnetic state's. r²SCAN gave the host's atoms at the faces moments of up to 0.58 μB, though the crystal isn't a magnet. It tends to overstate metals' magnetism.", "r2SCAN": 6.28, "PBEsol": 6.65, "RPBE": 5.43, "r2SCAN+rVV10": 6.79}, {"member": "(1 0 1)", "note": "No wider cell was searched. r²SCAN gave the host's atoms at the faces moments of up to 0.95 μB, though the crystal isn't a magnet. It tends to overstate metals' magnetism.", "r2SCAN": 5.45, "PBEsol": 6.06, "RPBE": 4.85, "r2SCAN+rVV10": 5.97}], "agreement": {"margin": 0.03, "all methods": {"on_each_member's_sign": {"agree": 4, "disagree": 0}, "on_each_pair's_order": {"agree": 6, "disagree": 0}}, "PBEsol against r2SCAN": {"on_each_member's_sign": {"agree": 4, "disagree": 0}, "on_each_pair's_order": {"agree": 6, "disagree": 0}, "mean_difference": 0.435, "mean_absolute_difference_as_percent_of_the_mean_size": 7.4, "mean_absolute_difference_in_changes_between_members_as_percent_of_their_mean_size": 32.2}, "RPBE against r2SCAN": {"on_each_member's_sign": {"agree": 4, "disagree": 0}, "on_each_pair's_order": {"agree": 6, "disagree": 0}, "mean_difference": -0.743, "mean_absolute_difference_as_percent_of_the_mean_size": 12.6, "mean_absolute_difference_in_changes_between_members_as_percent_of_their_mean_size": 20.0}, "r2SCAN+rVV10 against r2SCAN": {"on_each_member's_sign": {"agree": 4, "disagree": 0}, "on_each_pair's_order": {"agree": 6, "disagree": 0}, "mean_difference": 0.517, "mean_absolute_difference_as_percent_of_the_mean_size": 8.8, "mean_absolute_difference_in_changes_between_members_as_percent_of_their_mean_size": 3.2}}}, {"quantity": "the peak of the rigid traction, in GPa", "methods_and_checks": ["The work of separation is the energy to part the crystal at a cut, per unit area, and so is the sum of the two new faces' energies. The rigid one moves the two sides apart with no atom relaxed, and the traction is its slope with the opening. r²SCAN relaxed a member in VASP 6.6.1 (a patched build), and any other functional is a single point on its structures, strained to its own lattice but for HSE06 and r²SCAN+rVV10. The main method missed its check against published measurements, most of them taken from abstracts or at second hand: Griffith's toughness was off by 64% (1.3 MPa√m) at the median of 12 measured planes of metallic crystals, and too low in 9, as plastic flow adds to the real one, and the order was right in 60% of the pairs whose measurements differ by over 30%. The plane of lowest toughness was one that is seen to cleave most readily in 36 of 47 crystals."], "members": [{"member": "(1 0 0)", "note": "r²SCAN gave the host's atoms at the faces moments of up to 0.87 μB, though the crystal isn't a magnet. It tends to overstate metals' magnetism. From either of two starts, a single point for PBEsol's value kept under half the moments of the state that it repeats, so it may be another magnetic state's.", "r2SCAN": 37.4, "PBEsol": 38.3, "RPBE": 32.4, "r2SCAN+rVV10": 38.7}, {"member": "(1 1 0)", "note": "From either of two starts, a single point for PBEsol's value kept under half the moments of the state that it repeats, so it may be another magnetic state's. From either of two starts, a single point for RPBE's value kept under half the moments of the state that it repeats, so it may be another magnetic state's. r²SCAN gave the host's atoms at the faces moments of up to 0.69 μB, though the crystal isn't a magnet. It tends to overstate metals' magnetism.", "r2SCAN": 35.9, "PBEsol": 37.2, "RPBE": 31.3, "r2SCAN+rVV10": 37.3}, {"member": "(0 0 1)", "note": "No wider cell was searched. From either of two starts, a single point for PBEsol's value kept under half the moments of the state that it repeats, so it may be another magnetic state's. r²SCAN gave the host's atoms at the faces moments of up to 0.58 μB, though the crystal isn't a magnet. It tends to overstate metals' magnetism.", "r2SCAN": 46.7, "PBEsol": 47.4, "RPBE": 40.6, "r2SCAN+rVV10": 48.0}, {"member": "(1 0 1)", "note": "No wider cell was searched. r²SCAN gave the host's atoms at the faces moments of up to 0.95 μB, though the crystal isn't a magnet. It tends to overstate metals' magnetism.", "r2SCAN": 38.4, "PBEsol": 39.4, "RPBE": 33.2, "r2SCAN+rVV10": 39.8}], "agreement": {"margin": 0.3, "all methods": {"on_each_member's_sign": {"agree": 4, "disagree": 0}, "on_each_pair's_order": {"agree": 6, "disagree": 0}}, "PBEsol against r2SCAN": {"on_each_member's_sign": {"agree": 4, "disagree": 0}, "on_each_pair's_order": {"agree": 6, "disagree": 0}, "mean_difference": 0.975, "mean_absolute_difference_as_percent_of_the_mean_size": 2.5, "mean_absolute_difference_in_changes_between_members_as_percent_of_their_mean_size": 5.7}, "RPBE against r2SCAN": {"on_each_member's_sign": {"agree": 4, "disagree": 0}, "on_each_pair's_order": {"agree": 6, "disagree": 0}, "mean_difference": -5.22, "mean_absolute_difference_as_percent_of_the_mean_size": 13.2, "mean_absolute_difference_in_changes_between_members_as_percent_of_their_mean_size": 14.1}, "r2SCAN+rVV10 against r2SCAN": {"on_each_member's_sign": {"agree": 4, "disagree": 0}, "on_each_pair's_order": {"agree": 6, "disagree": 0}, "mean_difference": 1.35, "mean_absolute_difference_as_percent_of_the_mean_size": 3.4, "mean_absolute_difference_in_changes_between_members_as_percent_of_their_mean_size": 1.2}}}, {"quantity": "Griffith's toughness at its least, in MPa√m", "methods_and_checks": ["The work of separation is the energy to part the crystal at a cut, per unit area, and so is the sum of the two new faces' energies. The rigid one moves the two sides apart with no atom relaxed, and the traction is its slope with the opening. r²SCAN relaxed a member in VASP 6.6.1 (a patched build), and any other functional is a single point on its structures, strained to its own lattice but for HSE06 and r²SCAN+rVV10. The main method missed its check against published measurements, most of them taken from abstracts or at second hand: Griffith's toughness was off by 64% (1.3 MPa√m) at the median of 12 measured planes of metallic crystals, and too low in 9, as plastic flow adds to the real one, and the order was right in 60% of the pairs whose measurements differ by over 30%. The plane of lowest toughness was one that is seen to cleave most readily in 36 of 47 crystals."], "members": [{"member": "(1 0 0)", "note": "r²SCAN gave the host's atoms at the faces moments of up to 0.87 μB, though the crystal isn't a magnet. It tends to overstate metals' magnetism. From either of two starts, a single point for PBEsol's value kept under half the moments of the state that it repeats, so it may be another magnetic state's.", "r2SCAN": 1.16}, {"member": "(1 1 0)", "note": "From either of two starts, a single point for PBEsol's value kept under half the moments of the state that it repeats, so it may be another magnetic state's. From either of two starts, a single point for RPBE's value kept under half the moments of the state that it repeats, so it may be another magnetic state's. r²SCAN gave the host's atoms at the faces moments of up to 0.69 μB, though the crystal isn't a magnet. It tends to overstate metals' magnetism.", "r2SCAN": 1.09}, {"member": "(0 0 1)", "note": "No wider cell was searched. From either of two starts, a single point for PBEsol's value kept under half the moments of the state that it repeats, so it may be another magnetic state's. r²SCAN gave the host's atoms at the faces moments of up to 0.58 μB, though the crystal isn't a magnet. It tends to overstate metals' magnetism.", "r2SCAN": 1.52}, {"member": "(1 0 1)", "note": "No wider cell was searched. r²SCAN gave the host's atoms at the faces moments of up to 0.95 μB, though the crystal isn't a magnet. It tends to overstate metals' magnetism.", "r2SCAN": 1.37}]}]}